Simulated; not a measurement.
{"material": "amorphous Ge₀.₆Zr₀.₄O₂ on monolayer WS₂", "family": "amorphous insulators on monolayer channels", "design": {"channel": "WS2", "host": "Ge", "guest": "Zr", "share": 0.4, "nitrogen": 0}, "what": "band alignment of amorphous Ge₀.₆Zr₀.₄O₂ and monolayer WS₂, as the mean of 16 stacks", "method": "A stack is periodic, with one perfect trigonal prismatic sheet of 12 formula units between the two faces of a film of the insulator. The film was melted and quenched alone by the learned potential PET-MAD, with every mass set to 25 u, and four hydrogens on each face, which extra anions balance (two H₂O in an oxide). Restraints kept it within 21 Å, the anions apart, and each hydrogen on an anion near its face. That potential, with D3's dispersion, laid the sheet on the film and set the stack's height. Then r²SCAN+rVV10 relaxed its atoms for up to about eight steps at Γ, and r²SCAN at one other k-point lined up the sheet and the film's middle by the potentials at their atoms. The insulator's edges are medians over 6 cells of the glass alone, which PET-MAD quenched and r²SCAN relaxed. They are from PBE0 with 1/ε∞ of exact exchange, in one snapshot of PET-MAD's zero-point and 300 K vibrations. The sheet is cut from the 2H crystal, as r²SCAN+rVV10 relaxes that. Its edges are the free sheet's in HSE06, each moved as spin–orbit coupling moves r²SCAN's. The code is our DFT code, but for the crystal, the spin–orbit shifts and the glass's ε∞, which are VASP's. The optical permittivity is from r²SCAN in VASP.", "check_against_measurements": {"summary": "This method failed its check, against 20 barriers for holes by photoemission on MoS₂ and WS₂ of one or more layers. A change of insulator was 1.31 eV off (root mean square), where 0.5 was allowed and predicting no change gives 1.28. The values were 1.0 eV off, and the worst, one each of TiO₂ and ZnO, 2.5 eV. Three changes of channel on silica were 0.95 eV off, against 0.57. Six conduction edges by internal photoemission were from 0.4 eV too low to 1.4 eV too high. These figures are from before hydrogen was tethered to the anions in the melt. The channel's gap, which the barrier for electrons subtracts, is unchecked, as are the density, the permittivity and the bonds.", "properties": {}}, "caveats": ["The barriers rest on the dipoles of the film's faces, which the potential and the assumed amount of hydrogen set, and the standard errors leave that out. The potential feels no long-range field, and nothing keeps a film unpolarised. So a stack's barriers are for the film's middle, between faces whose own can differ by 2 eV. An insulator that is grown on a sheet may meet it quite differently, and its screening of the sheet's gap isn't included.", "A stack has a gap if r²SCAN gives it over 0.3 eV at its one k-point. The others are averaged in, and the mean is unsound if they are the majority.", "By our own rule, a cell is partly crystallised if its cations' strongest Bragg peak is over half a perfect crystal's. Glassy ones have 0.15 to 0.4 of it, and some lie between.", "The hybrid's gaps of these glasses can miss those of real films by about 2 eV either way. Silica's is 9.9 eV against a measured 8.9 (Afanas'ev and Stesmans, 2000).", "The quick quench leaves defects in some films, such as molecules of water, or silicon with under four anions."], "percent_of_stacks_with_a_gap": 93.75, "channel_gap_ev": 2.09, "values": {"electron_barrier_ev": 1.035, "hole_barrier_ev": 3.21, "insulator_gap_ev": 6.335, "density_g_cm3": 4.156, "optical_permittivity": 3.186}, "standard_errors_of_sampling": {"electron_barrier_ev": 0.133, "hole_barrier_ev": 0.15, "insulator_gap_ev": 0.121, "density_g_cm3": 0.069, "optical_permittivity": 0.071}, "standard_deviation_between_stacks_ev": 0.475, "with_the_glass_edges_from": {"r2scan": {"electron_barrier_ev": 0.271, "hole_barrier_ev": 1.741}, "hse06": {"electron_barrier_ev": 0.639, "hole_barrier_ev": 2.527}, "dielectric_dependent_pbe0_at_rest": {"electron_barrier_ev": 1.189, "hole_barrier_ev": 3.377}}, "partly_crystallised_but_counted_with_the_rest": {"stacks": "0 of 16", "cells_of_the_glass": "0 of 6"}, "estimate_for_four_sheets": {"how": "No such stack was calculated. Four free sheets' edges are placed by the potentials at their outermost sheet's atoms, in the monolayer's line-up. They are from a 6×6 k-mesh, which can widen the gap by about 0.1 eV.", "electron_barrier_ev": 1.07, "hole_barrier_ev": 3.591, "channel_gap_ev": 1.674}, "definitions": "The barrier for holes is the channel's valence edge less the insulator's, and that for electrons is the insulator's conduction edge less the channel's. By our own rule, the glass's valence edge passes over one filled level for every 20 anions, which in oxides usually puts it 0.2 to 0.7 eV under the highest, and with nitrogen can put it further. Its conduction edge passes over up to as many empty levels that are spread over fewer than ten atoms.", "run_times": ["r²SCAN and HSE06 on the channel in our DFT code, 2 runs (3 to 12 atoms): 22 to 28 s each on 16 vCPUs (AMD EPYC, Intel Xeon).", "melt, quench and vibrations of the glass with PET-MAD, 6 runs (105 atoms): 1,312 to 3,438 s each on 4 vCPUs (AMD EPYC, Intel Xeon).", "r²SCAN relaxation of the glass in our DFT code, 6 runs (105 atoms): 125 to 722 s each on 16 vCPUs (AMD EPYC, Intel Xeon).", "levels of the glass in our DFT code, once with HSE06 and twice with dielectric-dependent PBE0, 6 runs (105 atoms): 249 to 643 s each on 16 vCPUs (AMD EPYC, Intel Xeon).", "melt and quench of the film with PET-MAD, 16 runs (132 atoms): 806 to 3,617 s each on 4 vCPUs (AMD EPYC, Intel Xeon).", "relaxation of the sheet on the film with PET-MAD and D3, 16 runs (168 atoms): 382 to 946 s each on 4 vCPUs (AMD EPYC, Intel Xeon).", "r²SCAN+rVV10 relaxation of the stack in our DFT code, 16 runs (168 atoms): 64 to 128 s each on 16 vCPUs (AMD EPYC, Intel Xeon)."]}